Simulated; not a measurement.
{"formula": "AgHgSBr", "space_group": "Pmma", "property": "phonon spectrum", "method": {"name": "harmonic phonons by finite displacements in r²SCAN+rVV10", "program": "Our DFT code for the forces and phonopy 4.13 for the interpolation, with our own scripts for the force constants and sums", "known_error": "In our tests of r²SCAN, 11 of 136 crystals with a measured structure had an imaginary mode, and in 7 crystals whose lowest mode was at 20i to 73i cm⁻¹, VASP's lay within 9 cm⁻¹ of it."}, "notes": ["The force constants are from frozen waves at 8 distinct wavevectors, on a superlattice that is at least 9 Å across.", "The LO–TO splitting is from Born charges and ε∞ found by perturbation theory in our DFT code with r²SCAN.", "The optical frequencies at Γ are without the shift of the longitudinal modes.", "The zone's boundary is listed only where a wave doubles the cell.", "The dispersion's lines are in the reciprocal axes of the conventional cell, and run from Γ up to the wave that doubles the primitive cell. A point with * is interpolated, which is least sure for the lowest branches, and can make a real mode imaginary. At ζ = 0 the longitudinal modes have their shift for that direction. On a superlattice under 10 Å across, a low mode with * can be off by half or more, as one was in our test of HfVGe.", "A negative frequency is an imaginary one.", "Wavevectors q are in the reciprocal axes of the conventional cell.", "The values leave out spin–orbit coupling.", "The remaining notes are on the crystal's structure and ground state.", "A real form can lie above another if it is made at high pressure or temperature. DFT can also misrank two forms, as r²SCAN puts rutile above anatase, and hcp Co above bcc.", "r²SCAN+rVV10 puts Cu's and Ag's filled d levels too high, so such a compound's gap is typically 0.6 to 1.1 eV too narrow, and can close."], "caution": "Some of these results are doubtful; see the notes after them.", "values": {"has_imaginary_modes": true, "most_imaginary_frequency_cm-1": -22, "most_imaginary_at": "q = (0, 1/2, 1/2)", "highest_frequency_cm-1": 345, "optical_frequencies_at_gamma_cm-1": [-19, -13, 20, 27, 34, 35, 39, 39, 39, 44, 49, 56, 56, 57, 58, 60, 66, 67, 68, 72, 72, 75, 77, 79, 80, 81, 83, 87, 90, 98, 104, 137, 144, 263, 271, 272, 278, 291, 295, 302, 307, 330, 330, 334, 336], "highest_longitudinal_frequency_at_gamma_cm-1": 345, "frequencies_at_zone_boundary_cm-1": {"q = (0, 1/2, 1/2)": [-22, -11, 16, 20, 25, 27, 34, 35, 37, 41, 41, 42, 48, 48, 61, 62, 65, 66, 67, 68, 70, 70, 72, 72, 75, 83, 86, 87, 95, 98, 120, 125, 127, 132, 138, 139, 258, 266, 268, 278, 291, 293, 302, 305, 329, 332, 336, 338], "q = (0, 1/2, 0)": [-19, -16, 21, 25, 25, 25, 30, 36, 39, 41, 41, 42, 46, 51, 53, 64, 65, 66, 66, 67, 69, 71, 71, 76, 80, 81, 81, 93, 94, 98, 119, 124, 127, 132, 137, 139, 258, 266, 267, 278, 291, 293, 302, 304, 329, 332, 336, 338], "q = (1/2, 1/2, 0)": [-18, -18, 26, 26, 27, 27, 30, 30, 32, 32, 48, 48, 50, 50, 59, 59, 67, 67, 68, 68, 73, 73, 76, 76, 77, 77, 82, 82, 97, 97, 120, 120, 131, 131, 138, 138, 260, 260, 274, 274, 293, 293, 301, 301, 332, 332, 337, 337], "q = (1/2, 1/2, 1/2)": [-18, -18, 17, 17, 26, 26, 28, 28, 38, 38, 48, 48, 50, 50, 58, 58, 63, 63, 67, 67, 74, 74, 77, 77, 79, 79, 81, 81, 96, 96, 120, 120, 131, 131, 138, 138, 261, 261, 274, 274, 293, 293, 301, 301, 332, 332, 337, 337], "q = (0, 0, 1/2)": [-17, -14, 8, 19, 22, 25, 26, 27, 33, 35, 38, 40, 40, 53, 53, 54, 57, 60, 61, 67, 68, 70, 71, 72, 76, 79, 80, 81, 83, 85, 90, 90, 97, 102, 137, 160, 264, 270, 271, 278, 291, 296, 303, 306, 330, 330, 334, 345], "q = (1/2, 0, 1/2)": [-9, -9, 17, 17, 17, 17, 28, 28, 30, 30, 46, 46, 46, 46, 56, 56, 59, 59, 61, 61, 65, 65, 74, 74, 75, 75, 79, 79, 84, 84, 91, 91, 101, 101, 143, 143, 266, 266, 275, 275, 295, 295, 299, 299, 334, 334, 339, 339], "q = (1/2, 0, 0)": [-7, -7, 17, 17, 22, 22, 28, 28, 34, 34, 46, 46, 48, 48, 49, 49, 54, 54, 59, 59, 70, 70, 74, 74, 79, 79, 80, 80, 85, 85, 89, 89, 105, 105, 140, 140, 266, 266, 275, 275, 296, 296, 299, 299, 333, 333, 340, 340]}, "dispersion_cm-1": {"(ζ, 0, 0)": {"ζ = 0": [-13, -13, 0, 0, 0, 20, 27, 35, 35, 39, 39, 39, 45, 49, 56, 56, 57, 58, 60, 66, 67, 72, 72, 75, 77, 79, 79, 81, 81, 83, 90, 91, 104, 106, 137, 144, 263, 271, 272, 278, 291, 295, 302, 307, 330, 331, 336, 345], "ζ = 1/4*": [-11, -10, 10, 12, 18, 20, 27, 32, 33, 36, 42, 43, 47, 49, 53, 54, 57, 58, 58, 58, 66, 72, 74, 76, 76, 79, 79, 82, 83, 85, 88, 90, 104, 106, 138, 142, 264, 269, 274, 277, 292, 296, 300, 304, 331, 334, 335, 344], "ζ = 1/2": [-7, -7, 17, 17, 22, 22, 28, 28, 34, 34, 46, 46, 48, 48, 49, 49, 54, 54, 59, 59, 70, 70, 74, 74, 79, 79, 80, 80, 85, 85, 89, 89, 105, 105, 140, 140, 266, 266, 275, 275, 296, 296, 299, 299, 333, 333, 340, 340]}, "(0, ζ, 0)": {"ζ = 0": [-19, -13, 0, 0, 0, 20, 27, 35, 35, 39, 39, 40, 44, 49, 56, 56, 57, 60, 60, 66, 67, 67, 72, 75, 77, 78, 79, 81, 83, 87, 90, 98, 99, 104, 137, 144, 263, 271, 272, 282, 291, 295, 302, 307, 330, 330, 334, 336], "ζ = 1/4*": [-17, -16, 15, 15, 27, 29, 34, 34, 37, 41, 41, 42, 48, 49, 53, 61, 62, 64, 68, 72, 72, 74, 74, 76, 77, 78, 84, 93, 94, 98, 98, 100, 104, 108, 138, 140, 261, 269, 270, 280, 291, 296, 301, 306, 330, 331, 336, 336], "ζ = 1/2": [-19, -16, 21, 25, 25, 25, 30, 36, 39, 41, 41, 42, 46, 51, 53, 64, 65, 66, 66, 67, 69, 71, 71, 76, 80, 81, 81, 93, 94, 98, 119, 124, 127, 132, 137, 139, 258, 266, 267, 278, 291, 293, 302, 304, 329, 332, 336, 338]}, "(0, 0, ζ)": {"ζ = 0": [-19, -13, 0, 0, 0, 20, 27, 35, 35, 39, 39, 39, 44, 49, 56, 57, 58, 60, 61, 66, 67, 67, 72, 75, 77, 79, 79, 81, 83, 83, 87, 91, 98, 104, 137, 160, 263, 271, 272, 278, 291, 295, 302, 308, 330, 330, 334, 345], "ζ = 1/4*": [-18, -14, 6, 13, 21, 22, 26, 29, 31, 35, 39, 40, 43, 52, 54, 57, 57, 59, 61, 66, 67, 69, 72, 72, 76, 79, 80, 81, 82, 84, 88, 91, 98, 103, 137, 160, 263, 271, 272, 278, 291, 296, 302, 307, 330, 330, 334, 345], "ζ = 1/2": [-17, -14, 8, 19, 22, 25, 26, 27, 33, 35, 38, 40, 40, 53, 53, 54, 57, 60, 61, 67, 68, 70, 71, 72, 76, 79, 80, 81, 83, 85, 90, 90, 97, 102, 137, 160, 264, 270, 271, 278, 291, 296, 303, 306, 330, 330, 334, 345]}}, "density_of_states": {"bin_width_cm-1": 20, "percent_of_modes": [4, 13, 13, 21, 10, 4, 4, 1, 0, 0, 0, 0, 1, 8, 5, 3, 8, 0], "percent_imaginary": 4.2}, "mean_frequency_cm-1": null, "zero_point_energy_meV_per_atom": null, "vibrational_entropy_J_per_K_mol_atoms": null, "isochoric_heat_capacity_J_per_K_mol_atoms": null}, "structure": {"cell": {"a": 9.209, "b": 4.711, "c": 9.61}, "sites": [["Ag", "4i", 0.0864, 0, 0.2898], ["Hg", "2b", 0, 0.5, 0], ["Hg", "2f", 0.25, 0.5, 0.7277], ["S", "4j", -0.008, 0.5, 0.7521], ["Br", "2e", 0.25, 0, 0.0109], ["Br", "2e", 0.25, 0, 0.5259]], "relaxed_in": "r²SCAN+rVV10", "starting_structure": "a measured one from the Crystallography Open Database"}, "ground_state": {"method": "r²SCAN+rVV10", "program": "our DFT code", "energy_above_hull_meV_per_atom": 10, "magnetic_order": "none"}, "notes_on_the_results": {"notes": ["There are imaginary modes at 8 of the 8 wavevectors that were calculated. The lowest calculated mode is 22i cm⁻¹ at q = (0, 1/2, 1/2). It has 84% of its kinetic energy on Ag and 10% on Hg. Ag moves furthest. So the crystal would probably distort at 0 K, unless zero-point motion prevents it. Heat can make such a structure stable, which harmonic phonons can't show.", "The sums over the modes don't count as values, since they need every mode to be real. With every imaginary mode, which is 4.2% of all, taken as a real one of the same size, the sums over the zone give a mean frequency of 123 cm⁻¹, a zero-point energy of 22.9 meV per atom, and at 298 K an entropy of 48.3 and a heat capacity of 23.8 J/(K·mol of atoms). The lowest gap in the spectrum runs from 160 to 258 cm⁻¹.", "The remaining notes are on the crystal's structure and ground state.", "The crystal lies 10 meV per atom above another structure of this formula, one from our own calculations in space group Pbam."]}, "run_times": {"this_property": ["Our DFT code, r²SCAN+rVV10 single point (16 atoms, 64 k-points): 25 s on 4 vCPUs (AMD EPYC).", "Our DFT code, r²SCAN+rVV10 single point, 71 runs: from 13 s (16 atoms, 64 k-points) to 43 s (32 atoms, 32 k-points) on 16 vCPUs (AMD EPYC), summing to 33 min.", "Our DFT code, r²SCAN DFPT permittivity and Born charges with their ground state (16 atoms, 32 k-points, further k-points of its own for the field's response): 2.5 min on 4 vCPUs (Intel Xeon 6975P-C).", "phonopy, phonon spectrum and thermal properties from given force constants (16 atoms): 3 s on 4 vCPUs (AMD EPYC).", "phonopy, phonon density of states from given force constants (16 atoms): 2 s on 4 vCPUs (AMD EPYC).", "phonopy, phonon dispersion from given force constants (16 atoms): 2 s on 4 vCPUs (AMD EPYC).", "Together these used 9.0 vCPU-hours."]}}